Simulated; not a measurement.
{"formula": "Pd5Cu4Ga", "space_group": "P4/mmm", "property": "plasma frequency and Fermi velocity", "method": {"name": "r²SCAN", "program": "The DFT code and BoltzTraP2 26.3.1", "known_error": "In our tests on 28 metals, its plasma frequencies missed the measured ones by 13% in the median and were mostly too high, most of all in the magnets Fe and FeSn, at 1.7 and 2.6 times the measured."}, "notes": ["BoltzTraP2 interpolated the bands from 156 irreducible k-points. The sums over the Fermi surface are at 300 K, without spin–orbit coupling. The plasma frequency is Drude's, unscreened. All electrons are taken to have one mean free path λ, which isn't calculated. Correlations that make electrons heavier are left out."], "structure": {"cell": {"a": 3.022, "c": 14.682}, "sites": [["Pd", "1a", 0, 0, 0], ["Pd", "2g", 0, 0, 0.1988], ["Pd", "2g", 0, 0, 0.4005], ["Cu", "2h", 0.5, 0.5, 0.0988], ["Cu", "2h", 0.5, 0.5, 0.2952], ["Ga", "1d", 0.5, 0.5, 0.5]], "relaxed_in": "r²SCAN", "starting_structure": "a calculated one from the Alexandria database"}, "values": {"plasma_frequency_eV": 5.12, "rms_fermi_velocity_1e5_m_per_s": 7.5, "resistivity_times_mean_free_path_1e-16_ohm_m2": 14.8, "lowest_plasma_frequency_eV": 4.79, "highest_plasma_frequency_eV": 5.27, "resistivity_times_mean_free_path_along_best_axis_1e-16_ohm_m2": 13.4, "resistivity_times_mean_free_path_along_worst_axis_1e-16_ohm_m2": 19.1}, "ground_state": {"method": "r²SCAN", "program": "dft", "energy_above_hull_meV_per_atom": 43, "magnetic_order": "none"}, "notes_on_the_results": {"notes": ["The plasma frequency is 5.27 eV in the ab plane and 4.79 along c, with a root mean square of 5.12. On their own k-mesh, these sums have 0.24 states per eV and atom at the Fermi level.", "The resistivity times λ is 13.4 × 10⁻¹⁶ Ω m² in the ab plane and 19.1 along c, with a harmonic mean of 14.8."]}, "run_times": {"this_property": ["r²SCAN single point with band energies (10 atoms, 324 k-points, bands at 70 k-points): 20 s on 4 vCPUs (AMD EPYC).", "r²SCAN single point with band energies, 2 runs (10 atoms, 324 k-points): 10 s (bands at 156 k-points) and 19 s (bands at 320 k-points) on 16 vCPUs (AMD EPYC).", "BoltzTraP2, band interpolation and Boltzmann transport, 2 runs (10 atoms, 8 bands): 8 s (156 irreducible k-points) and 9 s (70 irreducible k-points) on 4 vCPUs (AMD EPYC).", "Together these used 10 vCPU-minutes."]}}